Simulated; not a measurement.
{"formula": "HfZrCu4Al2", "space_group": "P-6m2", "property": "plasma frequency and Fermi velocity", "method": {"name": "r²SCAN", "program": "The DFT code and BoltzTraP2 26.3.1", "known_error": "In our tests on 28 metals, its plasma frequencies missed the measured ones by 13% in the median and were mostly too high, most of all in the magnets Fe and FeSn, at 1.7 and 2.6 times the measured."}, "notes": ["BoltzTraP2 interpolated the bands from 150 irreducible k-points. The sums over the Fermi surface are at 300 K, without spin–orbit coupling. The plasma frequency is Drude's, unscreened. All electrons are taken to have one mean free path λ, which isn't calculated. Correlations that make electrons heavier are left out."], "structure": {"cell": {"a": 4.186, "c": 7.964}, "sites": [["Hf", "1a", 0, 0, 0], ["Zr", "1d", "1/3", "2/3", 0.5], ["Cu", "2g", 0, 0, 0.3364], ["Cu", "2h", "1/3", "2/3", 0.1592], ["Al", "2i", "2/3", "1/3", 0.2494]], "relaxed_in": "r²SCAN", "starting_structure": "a calculated one from the Open Quantum Materials Database"}, "values": {"plasma_frequency_eV": 3.7, "rms_fermi_velocity_1e5_m_per_s": 4.92, "resistivity_times_mean_free_path_1e-16_ohm_m2": 18.3, "lowest_plasma_frequency_eV": 3.63, "highest_plasma_frequency_eV": 3.84, "resistivity_times_mean_free_path_along_best_axis_1e-16_ohm_m2": 15.4, "resistivity_times_mean_free_path_along_worst_axis_1e-16_ohm_m2": 20.2}, "ground_state": {"method": "r²SCAN", "program": "dft", "energy_above_hull_meV_per_atom": 10, "magnetic_order": "none"}, "notes_on_the_results": {"notes": ["The plasma frequency is 3.63 eV in the ab plane and 3.84 along c, with a root mean square of 3.70. On their own k-mesh, these sums have 0.33 states per eV and atom at the Fermi level.", "The resistivity times λ is 20.2 × 10⁻¹⁶ Ω m² in the ab plane and 15.4 along c, with a harmonic mean of 18.3."]}, "run_times": {"this_property": ["r²SCAN single point with band energies, 2 runs (8 atoms, 500 k-points): 17 s (bands at 64 k-points) and 23 s (bands at 150 k-points) on 4 vCPUs (AMD EPYC).", "r²SCAN single point with band energies (8 atoms, 500 k-points, bands at 320 k-points): 14 s on 16 vCPUs (AMD EPYC).", "BoltzTraP2, band interpolation and Boltzmann transport, 2 runs (8 atoms, 6 bands): 4 s (64 irreducible k-points) and 5 s (150 irreducible k-points) on 4 vCPUs (Intel Xeon).", "Together these used 7.0 vCPU-minutes."]}}